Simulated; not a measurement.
{"formula": "Zn2MoO4(SeO3)", "space_group": "P2_1", "property": "surface energy and band edges", "of": {"face": "(1 0 0)", "termination": "O, with ZnSe at 1.03 Å and O at 1.89 Å beneath it as cut"}, "method": {"name": "r²SCAN on a slab", "program": "dft"}, "notes": ["The cut isn't flat, but goes round some atoms.", "The cut breaks 10.0 Zn–O (1.96 to 2.25 Å) bonds per nm², for the two new faces together.", "The slab is bare and stoichiometric. A learned potential (PET-OMat) chose its cut and starting positions, from which r²SCAN relaxed it, with its middle held.", "The remaining notes are on the crystal's structure and ground state.", "In a wide-gap oxide of Ti, V, Nb, Ta, Mo or W, the gap in r²SCAN is typically 0 to 15% below the measured edge of absorption, by our tests."], "caution": "Some of these results are doubtful; see the notes after them.", "values": {"surface_energy_J_per_m2": null, "ionisation_energy_eV": null, "electron_affinity_eV": null}, "structure": {"cell": {"a": 5.146, "b": 8.321, "c": 7.228, "beta": 98.66}, "sites": [["Zn", "2a", 0.0345, 0, 0.2726], ["Zn", "2a", 0.4394, 0.1767, 0.9853], ["Mo", "2a", 0.4272, 0.665, 0.4836], ["Se", "2a", 0.0391, 0.8783, 0.8854], ["O", "2a", 0.1664, 0.3426, 0.9512], ["O", "2a", 0.2043, 0.6993, 0.8799], ["O", "2a", 0.2206, 0.514, 0.5517], ["O", "2a", 0.2522, 0.846, 0.4498], ["O", "2a", 0.2594, 0.9773, 0.0489], ["O", "2a", 0.2946, 0.1869, 0.338], ["O", "2a", 0.478, 0.109, 0.7327]], "relaxed_in": "r²SCAN", "starting_structure": "a measured one from the Crystallography Open Database", "slab": {"atoms": 88, "thickness_A": 20.4, "surface_cell": {"a": 7.23, "b": 8.32, "gamma": 90.0}}}, "ground_state": {"method": "r²SCAN", "program": "dft", "energy_above_hull_meV_per_atom": 0, "magnetic_order": "none"}, "notes_on_the_results": {"notes": ["More than 3.5 Å below the face, neighbouring atoms move 0.5 Å against each other as the slab relaxes, so it may no longer be a piece of this crystal. So its figures are unreliable, and none is given as a value."], "on_the_method": {"known_error": "None applies, since it gives no value."}}, "run_times": {"this_property": ["The learned potential PET-OMat, first guess at the structure, which DFT may not use (22 atoms): 22 s on 4 vCPUs (Intel Xeon).", "The learned potential PET-OMat, screening and relaxations of candidate slabs, 4 runs (at most 128 atoms): from 2.6 min (1 face) to 12 min (13 faces) on 16 vCPUs (AMD EPYC), summing to 21 min.", "r²SCAN relaxation in a fixed cell, 6 runs (cell with vacuum): from 28 s (44 atoms, 8 k-points, 8 steps) to 83 s (88 atoms, 6 k-points, 9 steps) on 16 vCPUs (AMD EPYC), summing to 5.2 min.", "r²SCAN single point, 12 runs: from 13 s (44 atoms, 6 k-points, cell with vacuum) to 3.2 min (66 atoms, 55 k-points, cell with vacuum) on 16 vCPUs (AMD EPYC), summing to 9.7 min.", "r²SCAN single point, 4 runs (22 atoms): from 18 s (45 k-points) to 26 s (40 k-points) on 4 vCPUs (AMD EPYC), summing to 93 s.", "r²SCAN single point with band energies, 3 runs (cell with vacuum): from 90 s (66 atoms, 12 k-points, bands at 29 k-points) to 2.1 min (110 atoms, 9 k-points, bands at 14 k-points) on 16 vCPUs (AMD EPYC), summing to 5.1 min.", "r²SCAN single point with band energies, 2 runs (22 atoms, bands at 1 k-point): 14 s (24 k-points) and 15 s (20 k-points) on 4 vCPUs (AMD EPYC).", "HSE06 single point with band energies (22 atoms, 20 k-points, bands at 2 k-points): 33 s on 16 vCPUs (AMD EPYC).", "HSE06 single point, 2 runs (cell with vacuum): 63 s (44 atoms, 6 k-points) and 1.7 min (66 atoms, 4 k-points) on 16 vCPUs (AMD EPYC).", "Together these used 12 vCPU-hours.", "These runs were for 4 cuts of its faces together."]}}